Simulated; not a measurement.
{"material": "amorphous SiO₂/largely crystalline HfO₂ with an oxide layer of 50% Ac and 50% Sn", "family": "dipole layers between amorphous silica and largely crystalline hafnia", "design": {"dopant": "Ac", "codopant": "Sn", "share": 50}, "added_cations_1e14_per_cm2": {"Ac": 3.63, "Sn": 3.63}, "method": "Learned potentials made this structure. NEP89 quenched the two films, and PET-MAD relaxed them, and then, with every mass set to 25 u, melted the middle of the stack at 5000 K, held it at 3200 K for 4.5 ps, cooled it to 1400 K in 9 ps and then to 100 K, and relaxed it. r²SCAN at 500 eV (PAW, Γ point, dipole correction) then relaxed it for up to 12 steps, towards 0.12 eV/Å. Atoms tagged 0 stayed where the potentials put them, and those tagged 2 moved as one body. The undoped stacks' and crystalline oxides' values were calculated beforehand in the DFT code, with the same PAW files. A threshold shift is the vacuum step of a blank, which is the same stack with a layer of HfO₂, less this stack's.", "check_against_measurements": "This method missed its check: for six elements, differences between mean shifts were 0.32 V off, where 0.25 was allowed and predicting no change gives 0.44. That supports a large change's direction, and not its size. The other quantities are unchecked. No measured shift was compared for Ac. No measured shift was compared for Sn.", "limits": "There is no silicon channel, gate metal or fixed charge, and the layer was put at the interface by hand. The potentials have no explicit long-range electrostatics. PET-MAD's energies favour large dipoles more than r²SCAN's do, so it probably exaggerates differences between layers. The slab's free faces can set its gap. The melt's height is fixed by an assumed volume for each oxide, which the added thickness mostly repeats.", "note": "This is one small glass. Its step scatters from glass to glass by 0.6 to 1.2 V, depending on the layer, so only the mean of many is a prediction. A state's shares are as the DFT code divides it among the atoms, and another division would give other shares.", "zero_of_the_shifts": "The blank only adds HfO₂ to HfO₂, which should shift nothing, yet its vacuum step lies 0.26 ± 0.05 V from that of the stack with no layer, for an unknown cause. So the zero of these shifts is unsure by about that much, and those from the blank were mostly more negative than the measured ones.", "threshold_shift_of_all_cells_V": {"mean": -0.503, "standard_error": 0.077, "cells": 111, "mean_from_the_stack_with_no_layer": -0.244}, "r2SCAN": {"vacuum_step_hafnia_less_silica_eV": 0.694, "slab_gap_eV": 1.374, "highest_filled_state_shares": {"Si": 0.0, "O": 0.95, "Hf": 0.05, "Sn": 0.0, "Ac": 0.0}, "lowest_empty_state_shares": {"Si": 0.05, "O": 0.52, "Hf": 0.01, "Sn": 0.42, "Ac": 0.01}, "threshold_shift_V": -1.09, "largest_force_left_eV_per_angstrom": 0.474, "dopants": {"Ac": {"effective_coordination_number": 6.21, "oxygen_bond_angstrom": 2.553, "share_of_its_oxygens_on_Si": 0.52, "share_of_its_oxygens_on_Hf": 0.43}, "Sn": {"effective_coordination_number": 4.85, "oxygen_bond_angstrom": 2.028, "share_of_its_oxygens_on_Si": 0.53, "share_of_its_oxygens_on_Hf": 0.42}}, "Si_O_Si_bridges": 39, "oxygens_on_one_Si": 18, "O_O_bonds": 0}, "structure_from_the_learned_potentials": {"cell_angstrom": [10.5, 10.5, 31.0], "elements": "Si O O Si Si Si Si O O Si Si O Si O O O O O O Si O O Si O O O O Si O Si O Si O O O O O O Si O O O Si O Si O Si Si O Si O Si Si O O Si O O O O O O O Si O Si O O O O O O O O O O Hf O O O O O O Hf Hf O Hf Hf Hf Hf O Hf O O Hf Hf Hf O O O O O O Hf Hf O O O O O O O Hf O O Hf O O O O O Hf O Hf O O O O O O O Hf O Hf O Hf Hf O O O Hf O Hf Hf Sn O Sn Sn O O Ac O O O O Sn O Ac Ac O O O Ac O O O", "tags": "1110011111001010100011011001101010001010101110000111001010011011011101011112112112111111121112112111212211211121221112212111221212211211211122111111111111111111111111", "positions_angstrom": [[4.145, 2.001, 16.045], [5.135, 2.593, 17.225], [3.005, 10.13, 12.252], [3.596, 3.694, 6.806], [5.059, 10.08, 8.626], [8.679, 4.434, 11.992], [8.654, 6.242, 16.601], [7.56, 2.687, 18.546], [1.981, 6.89, 15.185], [0.619, 6.37, 14.469], [6.963, 6.134, 8.394], [6.933, 4.547, 8.684], [9.534, 9.72, 11.165], [4.485, 0.013, 5.416], [8.22, 5.995, 11.934], [4.47, 0.942, 7.93], [7.658, 5.139, 16.01], [0.477, 1.61, 8.073], [4.698, 9.013, 7.479], [1.615, 8.083, 7.265], [9.872, 6.563, 15.536], [10.354, 5.882, 9.513], [4.222, 6.594, 6.759], [10.183, 4.164, 11.436], [7.758, 3.554, 11.033], [10.227, 4.294, 7.416], [6.672, 10.283, 8.793], [4.061, 0.419, 11.307], [3.343, 4.245, 13.17], [5.058, 1.201, 6.413], [8.79, 3.956, 13.55], [3.952, 9.093, 6.015], [10.044, 0.027, 9.885], [4.401, 7.62, 5.479], [2.312, 8.982, 6.056], [0.42, 6.954, 7.193], [1.882, 5.467, 11.225], [8.428, 6.353, 7.691], [4.264, 3.14, 9.876], [5.656, 6.439, 7.502], [0.71, 4.748, 14.199], [4.059, 3.789, 8.354], [4.628, 4.078, 14.147], [3.507, 1.859, 10.605], [7.157, 3.223, 9.581], [4.502, 2.638, 5.962], [7.608, 0.792, 7.894], [0.862, 3.185, 7.89], [8.03, 2.126, 8.765], [7.744, 7.362, 11.136], [4.227, 0.415, 16.005], [0.705, 4.794, 10.38], [9.959, 5.845, 7.932], [2.048, 3.235, 6.79], [9.052, 8.239, 10.714], [10.395, 0.1, 8.327], [6.939, 6.971, 9.778], [1.39, 3.783, 9.317], [3.802, 5.15, 6.158], [4.332, 9.875, 10.029], [5.453, 0.658, 12.097], [8.996, 0.065, 7.465], [0.187, 9.744, 12.315], [3.373, 5.286, 11.914], [0.916, 9.347, 8.066], [10.226, 3.467, 14.23], [5.752, 2.53, 9.829], [6.837, 8.162, 12.187], [6.688, 1.162, 6.578], [7.745, 7.645, 16.613], [2.917, 7.122, 7.674], [9.971, 3.108, 15.836], [3.837, 0.121, 21.574], [1.542, 1.25, 18.212], [9.509, 0.499, 17.928], [6.73, 0.353, 25.584], [8.847, 4.055, 19.396], [5.948, 4.663, 13.482], [8.66, 6.129, 23.944], [0.91, 6.729, 20.19], [7.88, 1.179, 14.114], [9.924, 4.089, 23.202], [7.131, 0.133, 16.633], [2.764, 1.182, 19.896], [9.273, 7.297, 19.692], [9.207, 5.404, 20.795], [5.39, 2.843, 19.31], [5.744, 6.542, 20.677], [0.178, 2.489, 22.158], [5.258, 5.929, 24.453], [9.21, 7.709, 21.783], [5.573, 2.36, 22.632], [4.759, 8.239, 19.795], [3.571, 9.52, 24.412], [5.689, 10.083, 20.847], [10.325, 5.993, 22.553], [7.597, 7.707, 23.238], [4.108, 2.746, 21.237], [5.49, 9.138, 14.285], [7.331, 7.102, 19.668], [6.642, 4.93, 25.428], [3.151, 3.148, 19.02], [0.362, 7.63, 23.708], [5.49, 9.972, 24.393], [2.746, 7.771, 20.117], [6.391, 8.449, 21.782], [7.404, 2.796, 23.494], [6.209, 6.12, 22.628], [6.4, 1.717, 20.749], [3.29, 7.892, 21.992], [1.982, 2.592, 23.328], [9.905, 8.45, 18.068], [2.734, 0.664, 23.156], [6.056, 8.0, 24.564], [10.494, 10.15, 15.651], [9.713, 0.277, 13.794], [1.849, 4.76, 17.212], [6.376, 0.385, 22.776], [4.616, 4.216, 23.43], [9.541, 10.062, 20.755], [3.504, 6.66, 24.956], [2.92, 4.222, 22.345], [1.316, 3.878, 21.063], [0.928, 9.844, 17.796], [8.539, 9.386, 23.855], [9.883, 0.921, 23.299], [2.408, 9.114, 16.845], [8.895, 2.516, 25.533], [8.376, 9.182, 14.365], [1.831, 5.755, 22.921], [4.451, 1.406, 23.98], [2.025, 4.842, 19.349], [9.123, 5.805, 18.114], [8.172, 1.045, 24.414], [4.904, 2.534, 14.658], [10.144, 9.469, 22.62], [8.297, 4.172, 24.629], [9.249, 2.47, 20.669], [1.442, 1.048, 21.409], [4.578, 0.674, 19.183], [2.454, 7.788, 23.711], [1.449, 9.719, 23.46], [8.496, 0.799, 19.582], [1.084, 2.903, 17.077], [1.833, 7.998, 11.528], [3.524, 5.537, 20.725], [8.696, 9.467, 16.439], [6.788, 10.12, 13.16], [3.045, 6.533, 18.468], [4.411, 4.886, 15.548], [7.327, 2.629, 15.901], [2.037, 9.565, 19.545], [0.151, 2.057, 13.609], [2.611, 2.454, 15.92], [7.031, 9.979, 19.361], [3.204, 6.127, 16.517], [4.577, 7.5, 16.033], [6.386, 6.831, 14.379], [3.132, 9.232, 14.565], [3.667, 6.811, 12.363], [0.186, 3.722, 18.737], [6.092, 4.626, 19.89], [5.308, 9.346, 17.496], [8.398, 0.066, 11.942], [0.613, 7.244, 13.13], [4.223, 4.507, 10.766]]}, "structure_after_r2SCAN": {"cell_angstrom": [10.5, 10.5, 31.0], "elements": "Si O O Si Si Si Si O O Si Si O Si O O O O O O Si O O Si O O O O Si O Si O Si O O O O O O Si O O O Si O Si O Si Si O Si O Si Si O O Si O O O O O O O Si O Si O O O O O O O O O O Hf O O O O O O Hf Hf O Hf Hf Hf Hf O Hf O O Hf Hf Hf O O O O O O Hf Hf O O O O O O O Hf O O Hf O O O O O Hf O Hf O O O O O O O Hf O Hf O Hf Hf O O O Hf O Hf Hf Sn O Sn Sn O O Ac O O O O Sn O Ac Ac O O O Ac O O O", "tags": "1110011111001010100011011001101010001010101110000111001010011011011101011112112112111111121112112111212211211121221112212111221212211211211122111111111111111111111111", "positions_angstrom": [[4.335, 2.566, 16.316], [5.348, 3.293, 17.375], [3.048, 10.018, 12.261], [3.596, 3.694, 6.806], [5.059, 10.08, 8.626], [8.683, 4.482, 12.016], [8.776, 6.541, 16.751], [7.79, 3.221, 18.692], [2.084, 7.318, 15.133], [0.707, 6.61, 14.621], [6.963, 6.134, 8.394], [6.933, 4.547, 8.684], [9.572, 9.679, 11.094], [4.485, 0.013, 5.416], [8.279, 6.042, 11.882], [4.47, 0.942, 7.93], [7.837, 5.402, 16.158], [0.477, 1.61, 8.073], [4.698, 9.013, 7.479], [1.615, 8.083, 7.265], [10.024, 6.896, 15.697], [10.321, 5.884, 9.506], [4.222, 6.594, 6.759], [10.16, 4.134, 11.412], [7.746, 3.575, 11.071], [10.227, 4.294, 7.416], [6.672, 10.283, 8.793], [4.111, 0.429, 11.282], [3.359, 4.649, 13.234], [5.058, 1.201, 6.413], [8.88, 4.123, 13.602], [3.952, 9.093, 6.015], [10.046, 0.061, 9.866], [4.401, 7.62, 5.479], [2.312, 8.982, 6.056], [0.42, 6.954, 7.193], [1.775, 5.545, 11.213], [8.428, 6.353, 7.691], [4.239, 3.174, 9.89], [5.656, 6.439, 7.502], [0.789, 5.022, 14.272], [4.059, 3.789, 8.354], [4.686, 4.564, 14.196], [3.506, 1.857, 10.636], [7.164, 3.236, 9.604], [4.502, 2.638, 5.962], [7.608, 0.792, 7.894], [0.862, 3.185, 7.89], [8.03, 2.126, 8.765], [7.711, 7.384, 11.143], [4.683, 0.982, 16.336], [0.661, 4.793, 10.363], [9.959, 5.845, 7.932], [2.048, 3.235, 6.79], [9.029, 8.244, 10.664], [10.395, 0.1, 8.327], [6.906, 6.983, 9.779], [1.39, 3.783, 9.317], [3.802, 5.15, 6.158], [4.314, 9.866, 10.028], [5.479, 0.701, 12.054], [8.996, 0.065, 7.465], [0.384, 9.676, 12.097], [3.274, 5.44, 11.827], [0.916, 9.347, 8.066], [10.345, 3.702, 14.286], [5.735, 2.584, 9.868], [6.856, 8.257, 12.188], [6.688, 1.162, 6.578], [7.887, 7.945, 16.651], [2.917, 7.122, 7.674], [10.124, 3.345, 15.87], [4.116, 0.772, 21.793], [1.99, 1.78, 18.512], [10.104, 1.535, 18.092], [6.945, 1.023, 25.755], [8.991, 4.659, 19.623], [5.944, 5.143, 13.425], [8.875, 6.8, 24.114], [1.072, 7.378, 20.246], [7.96, 1.386, 14.021], [10.139, 4.759, 23.373], [7.713, 0.441, 16.819], [3.128, 1.85, 20.176], [9.472, 7.923, 19.875], [9.399, 6.055, 20.964], [5.656, 3.501, 19.485], [6.007, 7.181, 20.853], [0.424, 3.161, 22.358], [5.473, 6.6, 24.624], [9.418, 8.378, 21.941], [5.782, 3.064, 22.833], [4.972, 8.745, 19.912], [3.786, 10.191, 24.582], [5.978, 10.826, 21.067], [10.528, 6.659, 22.75], [7.812, 8.378, 23.408], [4.308, 3.389, 21.426], [5.532, 9.512, 14.352], [7.534, 7.768, 19.75], [6.858, 5.601, 25.598], [3.458, 3.795, 19.212], [0.578, 8.301, 23.878], [5.705, 10.642, 24.564], [2.988, 8.254, 20.318], [6.62, 9.098, 21.915], [7.619, 3.466, 23.665], [6.448, 6.774, 22.797], [6.622, 2.435, 20.981], [3.538, 8.508, 22.176], [2.197, 3.263, 23.499], [9.896, 9.162, 18.154], [2.95, 1.335, 23.327], [6.271, 8.67, 24.734], [10.568, 10.528, 15.376], [9.747, 0.598, 13.66], [1.974, 5.145, 17.255], [6.591, 1.055, 22.947], [4.831, 4.887, 23.601], [10.03, 10.602, 20.695], [3.719, 7.331, 25.126], [3.133, 4.906, 22.499], [1.523, 4.54, 21.218], [1.062, 10.452, 18.485], [8.754, 10.057, 24.026], [10.098, 1.591, 23.47], [2.223, 9.696, 17.157], [9.11, 3.187, 25.704], [8.488, 9.34, 14.28], [2.046, 6.426, 23.092], [4.666, 2.077, 24.151], [2.21, 5.355, 19.437], [9.277, 6.324, 18.277], [8.388, 1.716, 24.585], [4.956, 3.072, 14.83], [10.389, 10.133, 22.773], [8.512, 4.842, 24.799], [9.471, 3.057, 20.849], [1.694, 1.728, 21.593], [4.918, 1.29, 19.384], [2.669, 8.458, 23.882], [1.664, 10.39, 23.63], [8.88, 1.452, 19.658], [1.111, 3.219, 17.331], [1.943, 8.338, 12.227], [3.746, 6.178, 20.862], [9.052, 9.598, 16.289], [6.88, 10.256, 13.157], [3.159, 7.01, 18.567], [4.472, 5.536, 15.49], [7.553, 2.867, 16.09], [2.352, 10.122, 19.958], [0.289, 2.327, 13.565], [2.738, 2.771, 16.208], [7.372, 10.673, 19.61], [3.252, 6.636, 16.632], [4.556, 8.113, 16.283], [6.41, 7.202, 14.61], [3.232, 10.032, 15.134], [3.485, 7.096, 12.045], [0.342, 4.274, 18.888], [6.46, 5.247, 20.078], [5.822, 9.791, 17.81], [8.534, 0.099, 11.905], [0.557, 7.357, 13.173], [4.121, 4.553, 10.764]]}, "run_times": ["melt and quench of 2 cells with the learned potential PET-MAD, 64 runs (166 atoms): 2,729 to 7,114 s each on 4 vCPUs (AMD EPYC, Intel Xeon).", "r²SCAN relaxation, 127 runs (166 atoms): 375 to 3,554 s each on 16 vCPUs (AMD EPYC, Intel Xeon).", "HSE06 single point, 3 runs (166 atoms): 745 to 1,917 s each on 16 vCPUs (AMD EPYC, Intel Xeon)."]}